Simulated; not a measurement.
{"formula": "ZnSe", "space_group": "F-43m", "property": "point defect", "of": {"defect": "Ti on Zn's site"}, "method": {"name": "HSE06 supercell at one k-point, with the atoms relaxed from where r²SCAN left them after a search in PBEsol, and corrected for its size, with r²SCAN's changes of energy in a larger supercell of 128 atoms", "program": "VASP 6.6.1, with our DFT code for the band gap and the permittivities, and pydefect 0.10.1 for the correction", "known_error": "Twelve levels of V to Ni in five semiconductors, none an oxide or halide, lay 0.2 eV too near the valence band on average and up to 0.75; those tests had no larger supercell and no relaxation in the hybrid. This method failed a later check on 3d metals on a host atom's site, though it would have passed without the cases in Ge. It missed 10 of 29 measured levels, and we allowed at most a fifth. With each missed one put at a band edge, it was off by 22% of the gap on average, and a guess of mid-gap by 22%. That leaves out 16 more, which it hadn't settled or hadn't been run for. Of the 14 in hosts other than Ge it missed 1, and was off by 9%, against that guess's 22%."}, "notes": ["Where Ti has a partly filled d or f shell, its levels are less sure, since its starting structures and spins come from semilocal functionals, and a hybrid too can misplace such a shell.", "Each charge's spin was chosen at a k-point that splits degenerate levels, and in PBEsol unless another came close there, so a higher one may be the true one. Only the nearest neighbours are listed, so longer bonds may be left out.", "The remaining notes are on the crystal's structure and ground state.", "The gap in r²SCAN is typically 20 to 30% too narrow, by our tests."], "caution": "Some of these results are doubtful; see the notes after them.", "values": {"host_band_gap_eV": 2.42, "stable_charges": [2, 1, 0], "transition_levels": [{"charges": "+2/+1", "above_valence_band_eV": 0.36, "below_conduction_band_eV": 2.06}, {"charges": "+1/0", "above_valence_band_eV": 1.4, "below_conduction_band_eV": 1.02}], "capture_of_a_carrier": {"charge_before": 0, "captures": "hole", "zero_phonon_line_eV": 1.4, "relaxation_energy_eV": 0.3, "mean_phonon_energy_meV": 25, "huang_rhys_factor": 11.9, "classical_barrier_to_nonradiative_capture_eV": 1.02, "emission_peak_if_radiative_eV": 1.1, "emission_width_at_300_K_eV": 0.3}}, "measured": ["Measured on ZnSe (F-43m): defect level above the valence band 1.75 eV (for Ti, donor (0/+), substitutional on cation site)."], "structure": {"cell": {"a": 5.666}, "sites": [["Zn", "4a", 0, 0, 0], ["Se", "4c", 0.25, 0.25, 0.25]], "relaxed_in": "r²SCAN", "starting_structure": "a measured one from the Crystallography Open Database"}, "ground_state": {"method": "r²SCAN", "program": "our DFT code", "energy_above_hull_meV_per_atom": 0, "magnetic_order": "none"}, "notes_on_the_results": {"notes": ["Charges from +2 to −4 were calculated, in a supercell of 54 atoms whose images lie 12.0 Å apart. There, at one mean-value k-point, away from Γ, VASP relaxed 33 defect structures with PBEsol, and then, with r²SCAN, the best at each charge that the defect held. A relaxation stops, often at its first step in the second functional, once it is predicted to gain under 4 meV more in the first or 8 meV in the second, and that gain is counted. One that runs out of steps may have up to 50 meV left. The size correction (after Kumagai and Oba) uses a static permittivity of 9.5.", "VASP then relaxed the perfect cell and seven of the defect's structures in HSE06, on the same lattice. The perfect cell's atoms hardly moved. The valence-band top is the perfect cell's highest level, moved by r²SCAN's step from its k-point to the true top, and the gap of 2.4 eV is HSE06's by our DFT code.", "With r²SCAN, VASP also relaxed the states that are stable or nearly so in a larger supercell, of 128 atoms whose images lie 16.0 Å apart, and corrected them likewise. That changed their energies by −0.01 eV at +2, +0.02 eV at +1 and 0.00 eV at 0. HSE06 wasn't run in that cell, and its energies at those charges are given the same changes.", "As the Fermi level rises through the gap, the defect's charge goes from +2 to +1, then 0. (+2/+1) lies 0.36 eV above the valence-band top and 2.06 eV below the conduction-band bottom. (+1/0) lies 1.40 eV above the valence-band top and 1.02 eV below the conduction-band bottom. No negative state was found to be stable in the gap.", "Counting from the valence-band top, the study from r²SCAN's energies, in the same gap, has (+2/+1) at 0.66 eV; (+1/0) at 1.47 eV.", "At a charge of +2, it has 4 Se at 2.39 Å, where Zn had 4 Se at 2.45 Å. At a charge of +1, with one unpaired electron and 90% of the atoms' spin on one Ti, it has 4 Se at 2.49 Å, where Zn had 4 Se at 2.45 Å. At a charge of 0, with two unpaired electrons and 93% of the atoms' spin on one Ti, it has 4 Se at 2.53 Å, where Zn had 4 Se at 2.45 Å.", "In HSE06 some of the charge is in a band at a charge of −1, so that state is left out.", "The defect's own relaxation in HSE06 gained 0.01 eV at +2, 0.01 eV at +1, 0.01 eV at 0, 0.16 eV at −2 and 0.03 eV at −4.", "At a charge of 0 the defect can capture a hole from the valence-band top, which frees 1.40 eV. The atoms then move, by 1.8 amu^½ Å in mass-weighted distance, and give 0.30 eV to phonons, so the emission peaks at 1.10 eV. Of that relaxation, 0.11 eV is the correction for the cell's size, mostly for the ions' polarisation beyond it. The motion and its forces are only those within the cell. By the forces that set off that motion, the phonons' mean energy is 25 meV, and so the Huang–Rhys factor is 12. That makes the band 0.20 eV wide at half its height in the cold, and 0.30 eV at 300 K. The two states' parabolas cross 1.0 eV up, which is the classical barrier to capture without light. Any error in HSE06's gap passes into these energies. Stiff modes rule the phonons' mean energy, so the Huang–Rhys factor is a lower bound. This isn't the light of a transition within Ti's own d or f shells, which wasn't calculated. In our one test, HSE06 put the emission of C in GaN 0.6 eV too low.", "HSE06 often makes so wide a gap too narrow, by a few tenths of an eV or, in the widest, by over 2 eV, so levels may lie further from one edge or both than is given, and one just inside the true gap may be missed.", "The functionals r²SCAN, HSE06 and DD-RSH-CAM agree that this defect can turn positive (a donor level), and that it is stable at a charge of +2, +1 and 0. A level counts here however deep it is, and needn't dope the crystal. Of the levels that can be compared, (+2/+1) differs most: r²SCAN, HSE06 and DD-RSH-CAM put it 27%, 15% and 4% of the way up their gaps, and differ by 23% of the gap. These results aren't independent: each hybrid starts from r²SCAN's structures and spins and tries no other charge, and r²SCAN takes HSE06's band edges.", "Across a series of dopants on Zn's site in this crystal, r²SCAN, HSE06 and DD-RSH-CAM mostly agree on the trend of the levels that all three give as values. Among 9 dopants, 42 pairs of those levels have the same charges and lie at least 5% of the gap apart in some functional, and all three put 40 of these pairs in the same order. That leaves out any level that one of them doesn't settle, on which they may agree less. On whether a dopant can turn positive, negative, both or neither anywhere in the gap, they agree for 8 of the 11 whose stable charges all three give."]}, "run_times": {"this_property": ["Our DFT code, r²SCAN single point (2 atoms, 6×6×6 k-mesh): 4 s on 4 vCPUs (Intel Xeon).", "Our DFT code, HSE06 single point (2 atoms, 6×6×6 k-mesh): 4 s on 16 vCPUs (Intel Xeon).", "Our DFT code, r²SCAN single point with band energies (2 atoms, 7×7×7 k-mesh, bands at 4 k-points): 4 s on 4 vCPUs (Intel Xeon).", "Our DFT code, r²SCAN DFPT Γ-point phonons, permittivity and Born charges with their ground state (2 atoms, 7×7×7 k-mesh, 10×10×10 k-mesh for the density and further k-points of its own for the field's response): 21 s on 4 vCPUs (Intel Xeon).", "pydefect, finite-size charge corrections, 42 runs: 1 to 3 s each on 4 vCPUs (AMD EPYC), summing to 91 s.", "Its runs, timed or not, include those on the perfect crystal, and the semilocal search for the defect's structures."]}}